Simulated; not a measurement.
{"formula": "TlBiF4", "space_group": "P2_1/m", "property": "electric field gradients and quadrupole couplings", "method": {"name": "r²SCAN", "program": "dft", "known_error": "In our tests on 74 crystals, 83 quadrupole couplings of various elements lay typically 10% from the measured ones, and within 25% four times in five, though small ones can be far off."}, "notes": ["The gradients are for atoms at rest. Vzz is the tensor's principal value of largest size. A coupling is the size of eQVzz/h, for the isotope's tabulated quadrupole moment Q (Stone, IAEA, INDC(NDS)-0833, 2021, and for Bi arXiv:2503.19488). A site's number counts its element's sites in the structure's order. The gradients are calculated with harder PAW data than usual, which can change the gradients at elements other than Bi by about a tenth.", "Spin–orbit coupling is left out, which can move the gradients at and beside Tl and Bi. In our tests it moved some heavy elements' by next to nothing, and Bi's in Bi₂Se₃ by over half.", "The remaining notes are on the crystal's structure and ground state.", "Without spin–orbit coupling, the gap in r²SCAN of a compound of Pb, Bi or Po can be far wider than the real one, as it is in PbTe and Bi₂Te₃.", "With spin–orbit coupling a gap in r²SCAN is usually too narrow, so it needn't be nearer the real one than the gap without."], "caution": "Some of these results are doubtful; see the notes after them.", "values": {"sites": {"Tl": {"Vzz_1e21_V_per_m2": -9.71, "asymmetry": 0.07}, "Bi": {"Vzz_1e21_V_per_m2": 7.92, "asymmetry": 0.78, "Vzz_axis": "at 89° to its shortest bond (to F)", "isotope": "209Bi", "quadrupole_coupling_size_MHz": 80.8, "highest_NQR_line_MHz": 12.8}, "F1": {"Vzz_1e21_V_per_m2": 5.37, "asymmetry": 0.25}, "F2": {"Vzz_1e21_V_per_m2": -2.33, "asymmetry": 0.93}, "F3": {"Vzz_1e21_V_per_m2": -6.67, "asymmetry": 0.79}, "F4": {"Vzz_1e21_V_per_m2": -2.89, "asymmetry": 0.93}}}, "structure": {"cell": {"a": 6.321, "b": 3.726, "c": 8.386, "beta": 97.01}, "sites": [["Tl", "2e", 0.2464, 0.25, 0.1037], ["Bi", "2e", 0.2608, 0.25, 0.6112], ["F", "2e", 0.4714, 0.25, 0.8502], ["F", "2e", 0.4804, 0.25, 0.3872], ["F", "2e", 0.8448, 0.25, 0.2485], ["F", "2e", 0.8786, 0.25, 0.5767]], "relaxed_in": "r²SCAN", "starting_structure": "a calculated one from the Materials Project"}, "ground_state": {"method": "r²SCAN", "program": "dft", "energy_above_hull_meV_per_atom": 0, "magnetic_order": "none"}, "notes_on_the_results": {"notes": ["By Löwdin's projections, Bi's p orbital along the axis of Vzz holds 0.40 electrons, and the two across it 0.42 each on average. These counts move charge from anions to cations, so they compare only between sites with like neighbours, and to about 0.03 electron. In our tests an imbalance of under 0.2 electron followed the gradient poorly.", "Where the asymmetry is near 1, Vzz's sign and axis say little."]}, "run_times": {"this_property": ["r²SCAN single point with electric field gradients (12 atoms, 200 k-points, 800 eV cutoff): 50 s on 4 vCPUs (Intel Xeon).", "r²SCAN single point (12 atoms, 200 k-points): 44 s on 4 vCPUs (Intel Xeon).", "Together these used 6.3 vCPU-minutes."]}}